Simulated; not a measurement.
{"series": "A molecule breaks one of a surface atom's bonds (the proton's relay: none; the surface: Si(100)-(2×1), with one F on each dimer atom; the site: 1; the bond: to *Ge (a back bond); the atom's end groups: F₂; the atom's bonds to the solid: 2; the earlier steps: 1 × F₂; the atom's replaced neighbours: 3 Ge)", "what_changes": "the etchant", "about": "These values are gathered from the members' own records, and the series may have further members that aren't given here. A pair of members is compared in the methods that have both. The methods disagree on it if two put it in opposite orders, each by more than any stated margin, and it's otherwise too close to tell if one is within that margin. Signs are counted likewise. A percentage is null where the mean size is within the margin. Agreement between methods doesn't show that they're right.", "quantities": [{"quantity": "the reaction energy, in eV", "methods_and_checks": [{"for": ["F₂"], "about": "Plane-wave PAW DFT on slabs in the DFT code, with no zero-point terms. A learned potential proposed the structures, r²SCAN+rVV10 converged them, and any other method is a single point on those. Where 17 saddles from the same search were set against experiments, mostly for small molecules on silicon and metals, r²SCAN+rVV10's energy from the gas was off by 0.38 eV on average (70% of their mean size), and too low in 16. Against seven measured activation energies of eliminations from silanes, halodisilanes and germanes in the gas, r²SCAN+rVV10 with zero-point terms was off by 0.18 eV on average (8%), and missed our mark on the changes between like reactions (0.28 eV off, or about 100% of their mean size). On those molecules ωB97M-V (7%) and CCSD(T) (5%) met our marks. The highest step of one atom's removal didn't predict the measured activation energies of eight whole etches of Si and SiO₂, and missed our mark. Three of those, all by halogens or their atoms, had a stage for which no path to a stable product was found, and the other five were off by 0.8 eV on average (about 80%). RPBE has no dispersion term, so can put a state that dispersion binds, as it does a large adsorbed molecule, far too high. The methods' agreement is therefore also counted without it."}, {"for": ["HF"], "about": "Plane-wave PAW DFT on slabs in the DFT code, with no zero-point terms. A learned potential proposed the structures, r²SCAN+rVV10 converged them, and any other method is a single point on those. Where 17 saddles from the same search were set against experiments, mostly for small molecules on silicon and metals, r²SCAN+rVV10's energy from the gas was off by 0.38 eV on average (70% of their mean size), and too low in 16. Against seven measured activation energies of eliminations from silanes, halodisilanes and germanes in the gas, r²SCAN+rVV10 with zero-point terms was off by 0.18 eV on average (8%), and missed our mark on the changes between like reactions (0.28 eV off, or about 100% of their mean size). On those molecules ωB97M-V (7%) and CCSD(T) (5%) met our marks. The highest step of one atom's removal didn't predict the measured activation energies of eight whole etches of Si and SiO₂, and missed our mark. Three of those, all by halogens or their atoms, had a stage for which no path to a stable product was found, and the other five were off by 0.8 eV on average (about 80%). RPBE has no dispersion term, so can put a state that dispersion binds, as it does a large adsorbed molecule, far too high. The methods' agreement is therefore also counted without it. A value “on a cluster” is a hybrid's on the slab, corrected to the named method on a cluster that is cut from it, and so isn't independent of that hybrid's."}], "members": [{"member": "F₂", "note": "Its own record lists a doubt. A search for the etchant's first reaction there has a record of its own. It's to the lowest product found. The first search's product gives -7.04 eV in r²SCAN+rVV10. In the lowest product one of the etchant's atoms bridges two others.", "r²SCAN+rVV10": -7.23, "HSE06-D3(BJ)": -6.89, "rev-vdW-DF2": -6.81, "RPBE": -6.15, "ωB97M-V": -7.28}, {"member": "HF", "r²SCAN+rVV10": -1.13, "HSE06-D3(BJ)": -0.88, "rev-vdW-DF2": -0.94, "RPBE": -0.57, "ωB97M-V on a cluster": -1.09}], "agreement": {"margin": 0.03, "all methods but RPBE and ωB97M-V on a cluster": {"on_each_member's_sign": {"agree": 2, "disagree": 0}, "on_each_pair's_order": {"agree": 1, "disagree": 0}}, "all methods": {"on_each_member's_sign": {"agree": 2, "disagree": 0}, "on_each_pair's_order": {"agree": 1, "disagree": 0}}, "HSE06-D3(BJ) against r²SCAN+rVV10": {"on_each_member's_sign": {"agree": 2, "disagree": 0}, "on_each_pair's_order": {"agree": 1, "disagree": 0}, "mean_difference": 0.295, "mean_absolute_difference_as_percent_of_the_mean_size": 7.1, "mean_absolute_difference_in_changes_between_members_as_percent_of_their_mean_size": 1.5}, "rev-vdW-DF2 against r²SCAN+rVV10": {"on_each_member's_sign": {"agree": 2, "disagree": 0}, "on_each_pair's_order": {"agree": 1, "disagree": 0}, "mean_difference": 0.305, "mean_absolute_difference_as_percent_of_the_mean_size": 7.3, "mean_absolute_difference_in_changes_between_members_as_percent_of_their_mean_size": 3.8}, "RPBE against r²SCAN+rVV10": {"on_each_member's_sign": {"agree": 2, "disagree": 0}, "on_each_pair's_order": {"agree": 1, "disagree": 0}, "mean_difference": 0.82, "mean_absolute_difference_as_percent_of_the_mean_size": 19.6, "mean_absolute_difference_in_changes_between_members_as_percent_of_their_mean_size": 8.5}}}]}